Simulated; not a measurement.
{"film": "amorphous In–Ga–Zn oxide (In:Ga:Zn = 2:1:1)", "defect": "an oxygen vacancy", "series": "Oxygen vacancies in amorphous In–Ga–Zn oxide (In:Ga:Zn = 2:1:1), from site to site", "method": "Plane-wave PAW DFT in our DFT code, at the one k-point (¼, ¼, ¼) and at the film's own fixed lattice. r²SCAN found the structures, with the middle of a smooth cutoff at 330 eV in the searches and then at 540 eV. HSE06, DD-PBE0 and HISS are single points at those structures, at 510 eV. DD-PBE0 has 1/ε∞ = 0.267 of exact exchange, by the film's calculated ε∞, and HISS is a double range-separated hybrid. An even number of electrons was relaxed without spin, and then tested for a lower magnetic state in r²SCAN, but in the hybrids only at saddles with a narrow gap. \"HSE06, relaxed\" is no single point, but has each structure converged again in HSE06. At each charge DFT relaxed starting structures about the site, and for a full shell that stayed there a learned potential proposed more. The lowest form at the site was taken, which needn't be the lowest in the cell. Where hops were searched, it then settled, step by step, into any lower minimum that it reaches with its electrons kept, either over less than 0.2 eV or, if that minimum is no hop away, by a way no higher than its lowest hop. Values are for the settled form unless they say otherwise. A vacancy lies at that O site of the perfect film which is left over when all O are matched to those by the least movement, so it can move while trapped electrons stay on some of the same metals. An ionised one often settles at another site, and its main level then includes that move. Annealing, which wasn't done, would let an ionised one find lower sites and the glass close up further about it, and so raise its levels. A formation energy has the Fermi level at the conduction edge, counts O from ½O₂ and H from ½H₂ at rest, and has Kumagai and Oba's correction for a charge's images. A level (q/q′) is the Fermi level at which those charges tie. Levels are counted from the same method's conduction edge in the perfect cell, with its atoms at rest, so a negative one is in the gap and a positive one in the band. That edge is at Γ, from a 2×2×2 mesh. Electrons that spread over more than a quarter of the atoms are the band's, and give no value. Atoms' shares and charges, lengths and harmonic wavenumbers are r²SCAN's. A free energy adds the ideal gas and three modes for each atom that comes or goes, and no other change in the film's vibrations or edges. To see whether the glass itself had relaxed, each full shell's form was undone, with any missing O put back in the best of up to 25 holes. A form one hop away wasn't, and may include such a gain. It's the end of one of the lowest few hops, and others may end lower. In, Ga and Zn count as bonded to O within 2.65, 2.35 and 2.5 Å, and to H within 2.45, 2.2 and 2.25. A bond to O is broken or made if it passes that by 0.15 Å on both sides. Coordinates are in Å from the O, the vacant site, the H or the middle of two H.", "film's_making": "The film is modelled by 8 cubic, periodic and stoichiometric cells of 171 atoms, with no surface and no hydrogen of their own. A learned potential cooled each from a melt, at 10 K/ps from 1,900 to 700 K, at no pressure. r²SCAN relaxed the cells to zero pressure, though a cube keeps a shear stress of about 1 GPa, and aged them: it put a vacancy (neutral, and +2) or a proton at each O, or a hydride beside each metal atom, relaxed, undid that and relaxed again, and kept any form that was over 0.04 eV lower with no O–O or metal–metal bond. A wider search can still find lower ones. A sputtered or ALD film isn't made so, and its structure may differ.", "known_errors": "At 34 sites r²SCAN's search was repeated with twice the effort and another seed. Of their 60 forms, 49 kept their energy within 0.05 eV. Seven came out lower, by up to 0.4 eV (about 30% of r²SCAN's gap), and four higher, by up to 0.75. Forms in five compositions were relaxed again in cells eight times as large, in r²SCAN at the lower cutoff and with no new search. Some bare vacancies then gave their electrons to the band, and fell by 0.4 to 1.5 eV (30% of r²SCAN's gap or more), so the small cell can hold forms that a film wouldn't. They were all three neutral ones whose filled level lay within 0.3 eV of the conduction edge, three of 13 from there to 0.7, and seven of nine at +1 within 0.6, but none of 13 deeper forms. With electrons kept at the defect, 39 levels moved by 0.05 eV (root mean square; 4% of that gap), and 81 formation energies by 0.06, but 20 others, in which more than five atoms move over 0.5 Å, by 0.18 (15%). At the same structures, 16 r²SCAN levels differed in VASP by 0.04 eV, and 40 formation energies by 0.07 (root mean squares; 3 and 5% of the gap). From each method's conduction edge, 29 levels lay on average 0.57 eV higher in r²SCAN than in the RPA with G₀W₀'s edge, and 0.40 higher in HSE06 (19 and 14% of G₀W₀'s gap). DD-PBE0's and HISS's differed from the RPA's by 2 and 5% of it (root mean squares), though their gaps are 17% wider. Where the ionised vacancy barely stays at its site, how far it settles depends on the search. ", "lab_check": "We found no measured thermodynamic level or formation energy of this defect in an amorphous film, so those and their trends with composition are unchecked. In crystalline ZnO, each method makes the vacancy deep, with no stable +1 charge, as is observed. Its filled level's depth there was 32% (1.0 eV) less than its absorption peak's energy in HSE06, which misses our bar of 0.8 eV, and 9 to 11% less in DD-PBE0 and HISS. With no bar set, 53 neutral vacancies' filled levels in amorphous InGaZnO₄ were compared with the mean optical depths of states in two sorts of transistor, which were put down to vacancies only by comparison with DFT. On average HSE06's were 17 and 31% too shallow, DD-PBE0's 36 and 13% too deep, and HISS's within 15%. HSE06's gap of amorphous InGaZnO₄ is 21% under measured ones, and DD-PBE0's and HISS's are 8 to 9% over.", "cell": {"atoms": "In36 Ga18 Zn18 O99", "side_Å": 13.0, "film's_density_g/cm³": 6.1}, "site": "cell 3, site 115 (In3Zn), an O that was chosen at random, apart from its cell's others", "that_O_in_the_perfect_film": {"its_metals_(and_how_many_O_each_has)": "Zn at 1.97 Å (4 O), In at 2.16 Å (5 O), In at 2.18 Å (6 O), In at 2.26 Å (6 O)", "Bader_charge_e": -1.31, "electron's_potential_energy_over_the_mean_at_O_eV": 0.05, "atoms_within_3.5_Å_xyz": "O 0.00 0.00 0.00; Zn -1.87 0.56 0.28; In -0.32 -1.82 1.12; In 0.73 -0.93 -1.83; In 0.73 2.01 0.73; O -1.35 2.41 0.11; O -2.00 -0.68 1.86; O 0.33 -2.76 -0.59; O 2.67 -0.98 -1.04; O -0.22 0.50 -3.00; O 0.17 1.42 2.83; O 2.62 1.11 1.43; O 1.16 -1.66 2.54; O 1.17 2.88 -1.29"}, "cell's_gap_eV": {"r²SCAN": 1.32, "HSE06": 2.39, "DD-PBE0": 3.25, "HISS": 3.36, "HSE06, relaxed": 2.46}, "calculated_static_permittivity_in_the_correction": 13.8, "charges": [{"charge": "+2", "starting_structures": "28, of which 3 went to another place or bonding", "film's_change": {"furthest_move": "O by 0.83 Å", "move_over_0.5_Å": "2 O, 1 In and 1 Zn", "bonds_broken": "3 In–O", "bonds_made": "1 In–O and 2 Zn–O"}, "atoms_within_3.5_Å_xyz": "In 0.71 -1.11 -1.95; O -1.06 2.21 0.13; Zn -2.22 0.79 0.68; In -0.53 -2.23 1.26; In 0.86 2.27 0.99; O 0.18 -2.68 -0.59; O -1.96 -0.76 1.80; O -0.41 0.38 -2.74; O 2.53 -0.92 -1.02; O 2.54 1.08 1.50; O 1.03 -1.76 2.41; O 0.21 1.40 2.93; O 1.27 2.91 -1.13; In -0.33 2.40 -2.34; O -3.32 0.43 -0.87", "formation_energy_eV": {"r²SCAN": 3.19, "HSE06": 3.28, "DD-PBE0": 4.04, "HISS": 4.29, "HSE06, relaxed": 3.4}, "of_which_the_images'_correction_in_r²SCAN_eV": 0.33, "a_lower_form_one_hop_away": {"hop": "the vacancy moves", "barrier_in_r²SCAN_eV": 0.37, "formation_energy_eV": {"r²SCAN": 2.73, "HSE06": 2.83, "DD-PBE0": 3.58, "HISS": 3.86, "HSE06, relaxed": 2.97}}}, {"charge": "+1", "starting_structures": "5, of which 5 gave electrons to the conduction band", "no_form": "r²SCAN found none here, and the hybrids weren't tried."}, {"charge": "0", "starting_structures": "35, of which 5 gave electrons to the conduction band", "trapped_electrons": {"of_the_highest_filled_level": "Zn with 3 O has 19% (and gains 0.49 e), In with 4 O has 11% (and gains 0.37 e), In with 5 O has 9% (and gains 0.28 e)", "closest_of_those_metals": "Zn–In at 2.64 Å, against 2.97 in the perfect film"}, "film's_change": {"furthest_move": "O by 0.91 Å", "move_over_0.5_Å": "2 O", "bonds_broken": "1 Zn–O", "bonds_made": "1 In–O and 1 Zn–O"}, "atoms_within_3.5_Å_xyz": "Zn -1.64 0.35 0.02; In -0.48 -1.84 0.93; In 0.58 -0.97 -1.80; O -1.23 2.20 0.39; In 0.78 2.21 1.01; O 2.49 -0.88 -0.89; O -2.13 -0.69 1.82; O 0.30 -2.89 -0.68; O 1.04 -1.74 2.29; O -0.24 0.45 -3.05; O 2.57 1.16 1.56; O 1.18 2.84 -1.08; O 0.22 1.41 3.00", "trapped_electrons'_Kohn–Sham_level_eV": {"r²SCAN": -0.4, "HSE06": -0.89, "DD-PBE0": -1.65, "HISS": -1.35, "HSE06, relaxed": -0.99}, "formation_energy_eV": {"r²SCAN": 3.76, "HSE06": 3.56, "DD-PBE0": 3.61, "HISS": 4.02, "HSE06, relaxed": 3.57}, "a_lower_form_one_hop_away": {"hop": "the vacancy moves", "barrier_in_r²SCAN_eV": 0.78, "formation_energy_eV": {"r²SCAN": 2.86, "HSE06": 2.56, "DD-PBE0": 2.6, "HISS": 2.91, "HSE06, relaxed": 2.6}}}], "level_(+2/0)_from_the_conduction_edge_eV": {"r²SCAN": 0.29, "HSE06": 0.14, "DD-PBE0": -0.21, "HISS": -0.14, "HSE06, relaxed": 0.09}, "that_level_with_the_lower_forms_one_hop_away_eV": {"r²SCAN": 0.07, "HSE06": -0.13, "DD-PBE0": -0.49, "HISS": -0.47, "HSE06, relaxed": -0.19}, "stable_charge_at_the_conduction_edge,_before_any_hop": {"r²SCAN": "+2", "HSE06": "+2", "DD-PBE0": "0", "HISS": "0", "HSE06, relaxed": "+2"}, "those_methods_agree_on_it": false, "notes": ["In HSE06 and relaxed HSE06, the other charge is the stable one after that hop."], "note_on_the_runs": "A run of rough relaxations has up to four, with the time of all and the steps of the longest.", "run_times": ["rough r²SCAN relaxations of a search, in our DFT code, 28 runs (170 to 171 atoms): 52 to 808 s each on 8 vCPUs (AMD EPYC, Intel Xeon).", "relaxations with a learned potential, and not DFT, 2 runs (170 atoms): 6 to 9 s each on one shared H100.", "r²SCAN relaxation and single point, in our DFT code, 4 runs (170 to 171 atoms): 243 to 293 s each on 8 vCPUs (AMD EPYC).", "single points in HSE06, DD-PBE0, HISS, with the search for lower states, in our DFT code, 3 runs (170 to 171 atoms): 40 to 52 s each on one H200.", "HSE06 relaxation and single point, in our DFT code, 3 runs (170 to 171 atoms): 23 to 26 s each on one H200.", "rough r²SCAN relaxations of a search, in our DFT code, 2 runs (170 atoms): 255 to 320 s each on 4 vCPUs (AMD EPYC, Intel Xeon).", "the molecule O₂ in each method, in our DFT code (2 atoms): 291 s on 8 vCPUs (AMD EPYC).", "r²SCAN force constants by finite differences, in our DFT code (171 atoms): 305 s on 8 vCPUs (AMD EPYC).", "single points in r²SCAN, HSE06, DD-PBE0, HISS, with the search for lower states, in our DFT code (171 atoms): 134 s on one H200.", "single points in HSE06, with the search for lower states, in our DFT code (171 atoms): 36 s on one H200."]}